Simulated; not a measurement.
{"property": "adsorption energy", "adsorbate": "Si(OEt)4", "adsorbate_name": "tetraethoxysilane", "adsorbate_formula": "C8H20O4Si", "surface": "bare Mo(110)", "series": ["Adsorption of the compounds SiX4 on bare Mo(110), changing the ligands", "Adsorption of Si(OEt)4 on the close-packed faces of bare metals, changing the metal", "Adsorption of Si(OEt)4 on the metals, nitrides and oxides that meet in selective deposition, changing the surface"], "definition": "The energy of the slab with one adsorbate, less those of the relaxed clean slab and the free adsorbate, so that a negative one means binding. It has no zero-point, thermal or spin–orbit term.", "method": "Plane-wave PAW DFT, with a dipole correction and Gaussian smearing of 0.2 eV, extrapolated to none. r²SCAN+rVV10 relaxed the slabs at a cutoff of 570 eV with a Γ-centred 3×3 mesh. rev-vdW-DF2 and vdW-DF2 each relaxed the lowest structure and its references again, with no search of its own (so a looser form may be lower in it) and with the slab scaled to its own lattice, at 510 eV (570 for vdW-DF2). The free adsorbate is in a box, at Γ with 0.01 eV of smearing, relaxed from a conformer that the learned potential OrbMol chose. The DFT code's cutoffs are the middle of a smooth edge, and its single points have its search for lower electronic states. The slab's runs have no spin.", "slab": "The slab was cut from the bulk crystal, with 4 atomic layers. The lowest 2 are held at the bulk's places. Its cell has 64 Mo, and one adsorbate on one side, which is 0.89 per nm².", "search": "The learned potential PET-MAD with D3 and another learned potential proposed poses from 240 starts and 48 further moves. DFT took a few steps in 10 trials, and went on to relax 3. The search was for the whole molecule, and didn't look for its reactions, whose products may lie much lower. Starts were put in contact, so a barrier may lie between the gas and a structure here.", "known_errors": "Against 16 measured energies of NH₃ and small organic molecules on Cu, Ag, Au and Pt, r²SCAN+rVV10 failed our check. It missed them by 0.22 eV on average (31% of their mean), always binding too strongly, and changes between like cases by 0.22 eV (42%). The other methods' errors in the energies were 11% in rev-vdW-DF2, 34% in vdW-DF2 and 55% in RPBE (4 cases). None of those adsorbates had Si. Against the RPA on its own structures, on Cu, Ru, Mo and TiN, r²SCAN+rVV10 bound molecules more strongly by 0.42 eV on average (44%, in 38 cases), and atoms and radicals by 0.45 eV (12%, in 17). rev-vdW-DF2 did so by 21% and 13%. In 70 random cases, two searches that were at least as thorough as this one differed by over 0.05 eV in five (by up to 1.2 eV, or about 50%), and in a sixth only one of them found a minimum with the molecule whole. So a lower structure is missed in a few per cent or more. In 25 cases, 1.3 to 2 times the area moved the energy by 0.02 eV on average (1%), and 0.19 at most. On ten metallic faces two more held layers moved CO's and O's energies by 0.06 eV on average (2%), and by 0.13 at most.", "doubts": ["Some of these results are doubtful; see the notes after them."], "adsorption_energy_eV": {"r²SCAN+rVV10": -2.35, "rev-vdW-DF2": -2.06, "vdW-DF2": null}, "why_null": {"vdW-DF2": "It didn't keep this form in that functional. It is split into C6H15O3Si (bonded to the surface's Mo) and C2H5O (bonded to the surface's Mo). Within the adsorbate 1 Si–O bond opened."}, "agreement": "The 2 functionals agree on the sign. They span 0.29 eV, or 12% of r²SCAN+rVV10's value.", "in_r²SCAN+rVV10": {"geometry": {"about": "A bond here is a distance within 0.4 Å of the sum of two covalent radii, or 0.3 Å with H.", "binding": "Its Si is bonded to 1 Mo of the surface; 2 of its O are each bonded to 1 Mo of the surface; 1 of its O is bonded to 2 Mo of the surface.", "bonds_to_the_surface": {"adsorbate Si (which had bonds to 4 O) to surface Mo": {"ang": [2.58], "bond_index_ICOBI": [0.43]}, "adsorbate O (which had bonds to 1 C and 1 Si) to surface Mo": {"ang": [2.18, 2.21, 2.25, 2.38], "bond_index_ICOBI": [0.3, 0.3, 0.27, 0.19]}}, "height_of_its_lowest_O_over_the_outermost_Mo_ang": 1.9, "its_most_changed_bonds_free_and_adsorbed_ang": {"Si–O": [[1.625, 1.943], [1.625, 1.765], [1.625, 1.721], [1.625, 1.657]], "C–O": [[1.427, 1.458], [1.427, 1.442], [1.427, 1.434], [1.427, 1.426]], "C–H": [[1.091, 1.109], [1.092, 1.099], [1.092, 1.099], [1.094, 1.1]]}, "largest_move_in_the_slab_but_for_H_ang": {"Mo": 0.11}, "shortest_distance_to_its_periodic_images_ang": 2.42}, "parts_of_the_energy_eV": {"straining_the_slab": 0.2, "straining_the_adsorbate": 4.14, "between_its_periodic_images_without_the_slab": -0.02, "joining_the_two_in_those_shapes": -6.67}, "rVV10's_term_within_the_whole_eV": -1.12, "bader_charges_e": {"net_on_the_adsorbate's_atoms": -1.0, "at_its_closest_bonds_before_and_after": {"adsorbate Si (which had bonds to 4 O)": [3.32, 2.28], "adsorbate O (which had bonds to 1 C and 1 Si)": [-1.42, -1.36], "surface Mo": [-0.07, 0.14]}}, "dipole_of_the_free_adsorbate_debye": 0.01, "work_function_clean_and_covered_eV": [4.74, 3.3], "d_band_centre_of_the_clean_site_from_the_fermi_level_eV": {"Mo": -0.22}, "other_relaxed_structures": [{"binding": "3 of its O are each bonded to 1 Mo of the surface.", "closest_bonds": ["adsorbate O (which had bonds to 1 C and 1 Si) to surface Mo, 2.27 Å", "adsorbate O (which had bonds to 1 C and 1 Si) to surface Mo, 2.28 Å"], "energy_from_the_same_zero_eV": -2.1}], "structure": {"about": "In Å, from the slab's nearest atom, with z along the outward normal.", "cell_ang": [[10.891, 0.0, 0.0], [-3.63, 10.268, 0.0], [0.0, 0.0, 31.0]], "adsorbate": ["Si -1.25 1.17 2.14", "C -3.44 -0.31 4.45", "C -3.75 0.19 3.06", "O -2.60 0.11 2.19", "H -2.67 0.30 4.92", "H -3.10 -1.35 4.41", "H -4.35 -0.27 5.05", "H -4.13 1.22 3.06", "H -4.52 -0.44 2.58", "C -1.77 4.72 2.94", "C -2.79 3.62 2.85", "O -2.47 2.65 1.81", "H -1.94 5.30 3.85", "H -0.75 4.33 2.96", "H -1.86 5.46 2.12", "H -2.84 3.07 3.79", "H -3.78 4.02 2.60", "C 0.28 2.69 5.48", "C 0.38 1.98 4.15", "O -0.94 1.74 3.66", "H -0.23 3.65 5.37", "H -0.27 2.09 6.20", "H 1.28 2.88 5.88", "H 0.94 2.58 3.42", "H 0.91 1.03 4.26", "C 1.18 -1.86 3.33", "C -0.17 -1.23 3.10", "O -0.06 -0.14 2.18", "H 1.11 -2.63 4.10", "H 1.56 -2.34 2.41", "H 1.92 -1.11 3.63", "H -0.89 -1.96 2.70", "H -0.57 -0.83 4.04"], "nearest_atoms_of_the_slab": ["Mo 0.00 0.00 0.00", "Mo -3.68 2.65 -0.03", "Mo -2.79 -0.04 -0.05", "Mo -1.82 5.19 -0.14", "Mo -0.92 2.57 -0.01", "Mo 0.88 -2.53 -0.14", "Mo -5.49 0.02 -0.11", "Mo -1.86 -2.58 -0.13", "Mo -4.58 5.17 -0.12", "Mo 3.62 -2.54 -0.12", "Mo -4.59 -2.57 -0.11", "Mo 0.90 5.15 -0.11", "Mo 1.77 2.61 -0.09", "Mo 2.71 0.04 -0.13"]}}, "as_the_other_functionals_relaxed_it": {"rev-vdW-DF2": {"lattice_longer_by_percent": 0.1, "binding": "Its Si is bonded to 1 Mo of the surface; 1 of its O is bonded to 2 Mo of the surface; 2 of its O are each bonded to 1 Mo of the surface.", "bond_from_its_Si_to_Mo_ang": 2.58}}, "orbital_levels_from_the_vacuum_eV": {"about": "An empty level within 1.2 eV of the vacuum is left out.", "r²SCAN+rVV10": {"free_adsorbate": {"highest_filled": -6.66}}}, "notes_on_the_results": {"doubts": ["It counts as whole, but has 1 Si–O bond stretched by over 18%, and so has gone part of the way to a reaction."]}, "runs_below": "They are those on the slab with its adsorbate, and any that ran out of memory. The references' had like inputs, and are left out with their warnings. The first steps were stopped after six on purpose, which the DFT code can call a failure.", "run_times": ["run in the DFT code that needed more memory, 2 runs: 47 to 91 s each on 8 vCPUs (AMD EPYC).", "relaxations with a learned potential, and not DFT (97 atoms): 65 s on one shared H100.", "search for poses with the learned potential PET-MAD-S 1.6.0 and D3 (97 atoms): 1,016 s on 16 vCPUs (Intel Xeon).", "r²SCAN+rVV10 first steps from several poses in the DFT code, 3 runs (97 atoms): 1,886 to 3,171 s each on 8 vCPUs (AMD EPYC).", "r²SCAN+rVV10 relaxation, 3 runs (97 atoms): 1,570 to 2,096 s each on 8 vCPUs (AMD EPYC).", "r²SCAN+rVV10 single point, 2 runs (97 atoms): 312 to 400 s each on 16 vCPUs (AMD EPYC).", "rev-vdW-DF2 relaxation (97 atoms): 1,570 s on 8 vCPUs (AMD EPYC).", "rev-vdW-DF2 single point (97 atoms): 80 s on 16 vCPUs (AMD EPYC).", "vdW-DF2 relaxation (97 atoms): 1,083 s on 16 vCPUs (AMD EPYC).", "vdW-DF2 single point (97 atoms): 67 s on 16 vCPUs (AMD EPYC)."]}